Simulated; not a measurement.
{"formula": "Ag5Au6Ga", "space_group": "Cmmm", "property": "electric field gradients and quadrupole couplings", "method": {"name": "r²SCAN", "program": "dft", "known_error": "These runs use's own PAW data, which differ from the ground state's."}, "notes": ["The gradients are for atoms at rest. Vzz is the tensor's principal value of largest size. A coupling is the size of eQVzz/h, for the isotope's tabulated quadrupole moment Q (Stone, IAEA, INDC(NDS)-0833, 2021). A site's number counts its element's sites in the structure's order.", "Spin–orbit coupling is left out, which can move the gradients at and beside Au. In our tests it moved some heavy elements' by next to nothing, and Bi's in Bi₂Se₃ by over half."], "caution": "Some of these results are doubtful; see the notes after them.", "structure": {"cell": {"a": 4.09, "b": 12.338, "c": 8.205}, "sites": [["Ag", "2a", 0, 0, 0], ["Ag", "4i", 0, 0.334, 0], ["Ag", "4j", 0, 0.3334, 0.5], ["Au", "4l", 0, 0.5, 0.2573], ["Au", "8n", 0, 0.1657, 0.252], ["Ga", "2d", 0, 0, 0.5]], "relaxed_in": "r²SCAN", "starting_structure": "a calculated one from the Alexandria database"}, "values": {"sites": {"Ag1": {"Vzz_1e21_V_per_m2": -1.94, "asymmetry": 0.85}, "Ag2": {"Vzz_1e21_V_per_m2": -1.75, "asymmetry": 0.42}, "Ag3": {"Vzz_1e21_V_per_m2": -3.88, "asymmetry": 0.06}, "Au1": {"Vzz_1e21_V_per_m2": 7.28, "asymmetry": 0.99, "isotope": "197Au", "quadrupole_coupling_size_MHz": 96.2, "highest_NQR_line_MHz": 55.4}, "Au2": {"Vzz_1e21_V_per_m2": 5.64, "asymmetry": 0.44, "Vzz_axis": "at 27° to its shortest bond (to Ga)", "isotope": "197Au", "quadrupole_coupling_size_MHz": 74.6, "highest_NQR_line_MHz": 38.5}, "Ga": {"Vzz_1e21_V_per_m2": null}}}, "ground_state": {"method": "r²SCAN", "program": "dft", "energy_above_hull_meV_per_atom": 27, "magnetic_order": "none"}, "notes_on_the_results": {"notes": ["In 10²¹ V/m², Vzz comes out as −0.43 (asymmetry 0.14) at Ga. That isn't given as a value, since it changes much with the k-points.", "At Au1, a coarser mesh of k-points changes the gradient by 6%.", "At Au2, a coarser mesh of k-points changes the gradient by 8%.", "By Löwdin's projections in the DFT code, Au1's d orbitals hold 9.75 electrons, and dxy + dx²−y² − (dxz + dyz)/2 − dz² is 0.00, with z along the axis of Vzz; Au2's d orbitals hold 9.77 electrons, and dxy + dx²−y² − (dxz + dyz)/2 − dz² is +0.01, with z along the axis of Vzz. These counts move charge from anions to cations, so they compare only between sites with like neighbours, and to about 0.03 electron. A positive imbalance makes Vzz more positive, but uneven p orbitals, which aren't counted, often outweigh it.", "The gradient at Au1 and Au2 is less sure than the known error says. Those of linear gold(I) were 11 to 38% too small, and those of square-planar gold(III) up to 1.9 mm/s off, most of all where the measured one is near zero.", "At Ag1, Ag2 and Ag3, a coarser mesh of k-points may change the gradient by up to a quarter, or by 0.04 × 10²¹ V/m² where it is small.", "Where the asymmetry is near 1, Vzz's sign and axis say little.", "The remaining notes are on the crystal's structure and ground state.", "The crystal's relaxation began in space group P2/m with 12 atoms in the primitive cell, and ended within 0.03 Å of the higher symmetry of space group Cmmm."]}, "run_times": {"this_property": ["r²SCAN single point with electric field gradients (12 atoms, 960 k-points): 3.8 min on 4 vCPUs (Intel Xeon).", "r²SCAN single point with electric field gradients on a coarser k-mesh as a check (12 atoms, 432 k-points): 58 s on 4 vCPUs (Intel Xeon).", "r²SCAN single point (12 atoms, 432 k-points): 19 s on 16 vCPUs (Intel Xeon).", "Together these used 24 vCPU-minutes."]}}